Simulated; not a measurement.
{"formula": "BaInSn", "space_group": "P-6m2", "property": "relaxed structure and formation energy", "method": {"name": "r²SCAN", "program": "dft", "known_error": "On alloys and other crystals with few anions or none in our tests, it missed measured formation enthalpies by 0.05 eV per atom and volumes by 1.5% on average. Its competing phases and elements may have used any of our builds. Put on one zero, their energies agreed within 0.13 meV per atom in nine of ten, but about one magnetic run in fifty ended in another state."}, "notes": ["A learned potential took the relaxation's first steps, and DFT finished it. No distortion of lower symmetry was looked for, except any that an order of spins or orbitals brings, so the crystal may be unstable against one.", "The values with spin–orbit coupling rest on a further run, with no atom moved. All the others leave it out.", "The hull is built from a list of measured and predicted phases of these elements, in the same method. Most of those were relaxed by a learned potential and then loosely by DFT, which in a few left the potential's cell as it was.", "The states at the Fermi level are averaged over about 0.1 eV.", "The formation energy is relative to bcc Ba, tetragonal In and grey Sn.", "r²SCAN puts grey tin, the reference for Sn, about 0.1 eV per atom too far below white tin, the metal (against the real difference in Mehl et al., arXiv:2010.07168). So a metal's formation energy can be about 0.1 eV too high for each Sn atom, as our fit to measured intermetallics also finds, with a wide scatter. That changes its energy above the hull only where elemental Sn is a competing phase."], "structure": {"cell": {"a": 4.891, "c": 5.133}, "sites": [["Ba", "1a", 0, 0, 0], ["In", "1d", "1/3", "2/3", 0.5], ["Sn", "1f", "2/3", "1/3", 0.5]], "relaxed_in": "r²SCAN", "before_relaxation": {"source": "a guess, made by putting other elements into a known structure and scaling its cell", "space_group": "P-6m2", "cell": {"a": 4.876, "c": 5.374}, "sites": [["Ba", "1a", 0, 0, 0], ["In", "1d", "1/3", "2/3", 0.5], ["Sn", "1f", "2/3", "1/3", 0.5]]}}, "values": {"formation_energy_eV_per_atom": -0.645, "energy_above_hull_meV_per_atom": 57, "cohesive_energy_eV_per_atom": 3.21, "band_gap_eV": 0.0, "states_at_fermi_level_per_eV_per_atom": 0.49, "unenhanced_sommerfeld_coefficient_mJ_per_K2_per_mol_of_atoms": 1.15, "density_g_per_cm3": 5.79, "volume_Å3_per_atom": 35.45, "magnetic_order": "none", "formation_energy_with_spin_orbit_eV_per_atom": -0.649, "band_gap_with_spin_orbit_eV": 0.0, "states_at_fermi_level_with_spin_orbit_per_eV_per_atom": 0.49, "dimensions_of_bonding": 3, "is_polar": false, "nearest_neighbours_Å": {"In–Sn": 2.82, "Ba–In": 3.82}, "neighbours": {"Ba": "6 In at 3.82 Å and 6 Sn at 3.82 Å", "In": "3 Sn at 2.82 Å and 6 Ba at 3.82 Å", "Sn": "3 In at 2.82 Å and 6 Ba at 3.82 Å"}, "lowest_mixture_of_other_formulas": [{"formula": "BaIn2", "space_group": "Imma", "share_of_atoms": 0.5, "formation_energy_eV_per_atom": -0.655, "structure_is_from": "the Materials Project"}, {"formula": "BaSn2", "space_group": "P-3m1", "share_of_atoms": 0.5, "formation_energy_eV_per_atom": -0.696, "structure_is_from": "the Materials Project"}], "energy_above_that_mixture_meV_per_atom": 30}, "notes_on_the_results": {"notes": ["The crystal lies 57 meV per atom above another structure of this formula, one from OQMD in space group P6_3/mmc. That structure has a formation energy of −0.702 eV per atom and 34.9 Å³ per atom, and is listed with 12 atoms in its primitive cell. On its own mesh of k-points, that structure's gap is zero in r²SCAN.", "No lower state came from starting with parallel or opposed spins."]}, "run_times": {"relaxation_and_ground_state": ["The learned potential PET-MAD, first guess at the structure, which DFT may not use (3 atoms): 10 s on 4 vCPUs (AMD EPYC).", "r²SCAN single point, 10 runs: from 7 s (3 atoms, 448 k-points, light settings) to 43 s (6 atoms, 256 k-points, spin-polarised, light settings) on 4 vCPUs (Intel Xeon), summing to 2.8 min.", "r²SCAN relaxation (3 atoms, 448 k-points, 4 steps): 23 s on 4 vCPUs (Intel Xeon).", "r²SCAN relaxation (3 atoms, 2,548 k-points, 5 steps): 21 s on 16 vCPUs (Intel Xeon).", "r²SCAN single point with band energies (3 atoms, 8×8×8 k-mesh, bands at 186 k-points): 30 s on 4 vCPUs (Intel Xeon).", "r²SCAN single point with density of states (3 atoms, 1,584 k-points): 35 s on 4 vCPUs (Intel Xeon).", "r²SCAN+SOC single point with density of states (3 atoms, 1,584 k-points): 21 s on 16 vCPUs (Intel Xeon).", "Together these used 29 vCPU-minutes."]}}